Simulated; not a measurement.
{"formula": "Ba3CdTa2O9", "space_group": "P-3m1", "property": "point defect", "of": {"defect": "Cd vacancy"}, "method": {"name": "HSE06 supercell at one k-point, with the atoms held where r²SCAN left them after a search in PBEsol, and corrected for its size", "program": "VASP 6.6.1, with our DFT code for the band gap and the permittivities, and pydefect 0.10.1 for the correction"}, "notes": ["Charges from +4 to −2 were calculated, in a supercell of 90 atoms whose images lie 10.2 Å apart. There, at one mean-value k-point, away from Γ, VASP relaxed 36 defect structures with PBEsol, and then, with r²SCAN, the best at each charge that the defect held. A relaxation stops, often at its first step in the second functional, once it is predicted to gain under 4 meV more in the first or 8 meV in the second, and that gain is counted. One that runs out of steps may have up to 50 meV left. The size correction (after Kumagai and Oba) uses a static permittivity of 32 to 52 by axis.", "At a charge of 0 or above, the vacancy's holes can bond the anions around it in many ways. So further starting structures brought those anions together, or moved one towards the empty site. The most promising new structures, if any, were also relaxed in r²SCAN, and count where it finds them clearly lower. A still lower one isn't ruled out.", "Each charge's spin was chosen at a k-point that splits degenerate levels, and in PBEsol unless another came close there, so a higher one may be the true one. Only the nearest neighbours are listed, so longer bonds may be left out.", "In such a compound of Ta, HSE06's gap may be too wide as well as too narrow, and the levels' depths err with it.", "The remaining notes are on the crystal's structure and ground state.", "In a wide-gap oxide of Ti, V, Nb, Ta, Mo or W, the gap in r²SCAN is typically 0 to 15% below the measured edge of absorption, by our tests.", "With spin–orbit coupling a gap in r²SCAN is usually too narrow, so it needn't be nearer the real one than the gap without."], "caution": "Some of these results are doubtful; see the notes after them.", "structure": {"cell": {"a": 5.885, "c": 7.273}, "sites": [["Ba", "1a", 0, 0, 0], ["Ba", "2d", "1/3", "2/3", 0.3369], ["Cd", "1b", 0, 0, 0.5], ["Ta", "2d", "1/3", "2/3", 0.832], ["O", "3e", 0.5, 0, 0], ["O", "6i", 0.1767, 0.8233, 0.6864]], "relaxed_in": "r²SCAN", "starting_structure": "a calculated one from the Materials Project"}, "values": {"host_band_gap_eV": 5.09, "stable_charges": [4, 2, -2], "further_charges_may_be_stable": true, "transition_levels": [{"charges": "+4/+2", "above_valence_band_eV": 1.15, "below_conduction_band_eV": 3.95}, {"charges": "+2/-2", "above_valence_band_eV": 1.22, "below_conduction_band_eV": 3.88}]}, "ground_state": {"method": "r²SCAN", "program": "our DFT code", "energy_above_hull_meV_per_atom": 0, "magnetic_order": "none"}, "notes_on_the_results": {"notes": ["VASP then ran HSE06 on seven of the defect's structures and on the perfect cell, with the atoms held. Those are the states that were stable in r²SCAN or might become so, and the hybrid hasn't tested any other charge. The valence-band top is the perfect cell's highest level, moved by r²SCAN's step from its k-point to the true top, and the gap of 5.1 eV is HSE06's by our DFT code. These values leave out spin–orbit coupling, which narrows the ground state's gap by 0.14 eV.", "A hybrid can put a charge's structures and spins in another order than r²SCAN does, and tends to favour bonds between anions. So any other one that r²SCAN had relaxed was to be repeated too, if by r²SCAN's differences of energy it would come within 0.2 eV of being stable in HSE06, or within 0.8 eV where it has more such bonds than r²SCAN's choice. That added one run, at a charge of +2, but that changes none of the stable states.", "As the Fermi level rises through the gap, the defect's charge goes from +4 to +2, then −2. (+4/+2) lies 1.15 eV above the valence-band top and 3.95 eV below the conduction-band bottom. It takes more than one electron at once, but a charge between may be stable, so a negative U isn't shown. (+2/−2) lies 1.22 eV above the valence-band top and 3.88 eV below the conduction-band bottom. It takes more than one electron at once (negative U), and there the charge +1 lies 0.03 eV higher, 0 lies 0.83 eV higher and −1 lies 0.45 eV higher.", "At a charge of −2, its 6 nearest O (at first 2.25 Å away) move about 0.05 Å outwards. At a charge of +2, with two unpaired electrons and 92% of the atoms' spin on two O, one O atom nearby moves 1.2 Å towards the site, and then has 1 O at 1.24 Å, while one other O atom moves 1.1 Å towards the site. At a charge of +4, one O atom nearby moves 2.2 Å, into the empty site, and then has 2 O at 1.42 to 1.52 Å, while one other O atom moves 1.6 Å, and 4 atoms have between them formed 3 O–O bonds of 1.42 to 1.52 Å.", "At a charge of +2, HSE06 leaves a force of 2.1 eV/Å, net of any in the perfect cell, on an atom, so that state might gain up to some tenths of an eV by relaxing.", "Where this defect's charge is +4, +3, +2 or +1, an atom has left its site, or a carrier lies some way off, so the defect has no clear centre. The size correction's point charge is then put at whichever of several places, among the defect's parts, makes the correction largest. One point charge describes so extended a defect only roughly, so those energies and their levels are less sure.", "The study in r²SCAN has these doubts, which the hybrid hasn't tested. With the Fermi level at the valence-band top, Ta on Cd's site and a distant vacancy of Ta together may cost less, so there this vacancy may turn into such a pair.", "Separate calculations, on this crystal or similar ones, suggest that, at a charge of +4, +3 or +2, the vacancy may have a lower structure than this search found. So the values that this is estimated to change most aren't given, and others may be off by some tenths of an eV. The other values and notes are for the structures that were found, which may persist behind a barrier that wasn't calculated."], "on_the_method": {"known_error": "This sort of defect wasn't checked systematically, but donors' levels deeper than 0.1 eV were 0.3 eV from measured ones on average, and anion vacancies' 0.5 eV."}}, "run_times": {"this_property": ["Our DFT code, r²SCAN single point (15 atoms, 4×4×4 k-mesh): 4 s on 4 vCPUs (AMD EPYC 9R45).", "Our DFT code, HSE06 single point with band energies (15 atoms, 36 k-points, bands at 3 k-points): 76 s on 16 vCPUs (Intel Xeon).", "Our DFT code, r²SCAN single point with band energies (15 atoms, 100 k-points, bands at 4 k-points): 16 s on 4 vCPUs (Intel Xeon).", "Our DFT code, r²SCAN DFPT Γ-point phonons, permittivity and Born charges with their ground state (15 atoms, 4×4×4 k-mesh, further k-points of its own for the field's response): 34 s on 16 vCPUs (AMD EPYC).", "pydefect, finite-size charge corrections, 50 runs: 1 to 4 s each on 4 vCPUs, summing to 1.9 min.", "Its runs, timed or not, include those on the perfect crystal, and the semilocal search for the defect's structures."]}}